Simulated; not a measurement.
{"material": "amorphous Ca₂Ga₂O₅ on Si", "family": "amorphous insulators on silicon, germanium and other cubic channels", "design": {"channel": "Si", "host": "Ga", "guest": "Ca", "share": 0.5, "nitrogen": 0}, "what": "one cell of amorphous Ca₂Ga₂O₅", "formula": "Ca26Ga26O65", "method": "Quenched from the melt with the learned potential PET-MAD, which also gave the vibrations, and relaxed with its cell in r²SCAN (our DFT code). The gap with vibrations is from one snapshot, so its difference from the gap at rest is noisy. A gap is at Γ. It passes over one filled level for every 20 anions, and up to as many empty ones that are spread over fewer than ten atoms. The optical permittivity is from r²SCAN in VASP.", "check_against_measurements": {"summary": "This method failed its check, against internal photoemission from one group on 12 channels and photoemission from seven groups on silicon. Between channels, a change in the insulator's conduction edge over the channel's valence edge was 0.68 eV off (root mean square), where 0.5 was allowed and predicting no change gives 0.70. A change of insulator was 0.69 eV off for electrons, against 0.64, and 0.87 for holes, against 0.92. Without silica, both were about twice as far off as predicting no change. Against internal photoemission, the conduction edges of insulators other than silica lay 0.5 eV too low on silicon, on average, and 0.5 eV too high on germanium. Barriers for holes were 0.7 eV too high on average, and Al₂O₃'s and HfO₂'s on silicon 0.9 to 2.3 eV too high. Nine of the alloy channels weren't compared, SiGe among them. The channel's gap, which the barrier for electrons subtracts, is unchecked, as are the density, the permittivity and the bonds.", "properties": {}}, "caveats": ["By our own rule, a cell is partly crystallised if its cations' strongest Bragg peak is over half a perfect crystal's. Glassy ones have 0.15 to 0.4 of it, and some lie between.", "The hybrid's gaps of these glasses can miss those of real films by about 2 eV either way. Silica's is 9.9 eV against a measured 8.9 (Afanas'ev and Stesmans, 2000)."], "quench_ps": 14.4, "partly_crystallised": false, "density_g_cm3": 3.896, "optical_permittivity_zz": 3.2, "gap_ev": {"r2scan": 3.251, "hse06": 4.306, "dielectric_dependent_pbe0": 5.635, "dielectric_dependent_pbe0_with_vibrations": 5.51}, "cations": {"Ca": {"anions_around": 5.577, "median_bond_angstrom": 2.366}, "Ga": {"anions_around": 4.038, "median_bond_angstrom": 1.856}}, "largest_force_left_ev_angstrom": 0.02, "structure_from_learned_potential": {"lattice_angstrom": [[11.891, 0.0, 0.0], [0.0, 11.891, 0.0], [0.0, 0.0, 11.891]], "sites_fractional": [["O", 0.7983, 0.3383, 0.9441], ["Ca", 0.0166, 0.9825, 0.497], ["Ga", 0.3425, 0.89, 0.8459], ["O", 0.4922, 0.916, 0.7876], ["Ca", 0.8651, 0.9444, 0.9042], ["O", 0.0729, 0.6738, 0.6283], ["Ga", 0.2306, 0.0683, 0.7064], ["Ga", 0.8114, 0.3823, 0.5494], ["Ga", 0.7207, 0.3461, 0.3119], ["Ga", 0.5037, 0.0697, 0.2276], ["O", 0.9192, 0.6668, 0.2144], ["Ca", 0.5545, 0.8248, 0.3477], ["O", 0.4796, 0.3978, 0.6806], ["Ga", 0.8686, 0.7714, 0.3216], ["O", 0.9817, 0.8827, 0.3196], ["O", 0.3154, 0.6838, 0.4831], ["Ca", 0.5322, 0.5482, 0.2519], ["Ca", 0.1233, 0.1643, 0.9125], ["O", 0.7559, 0.1056, 0.0205], ["Ga", 0.7316, 0.5856, 0.4274], ["O", 0.1125, 0.983, 0.6561], ["O", 0.4237, 0.5203, 0.895], ["O", 0.9544, 0.1589, 0.4969], ["O", 0.9603, 0.4016, 0.5052], ["O", 0.7672, 0.2904, 0.1748], ["Ga", 0.7284, 0.9559, 0.6645], ["O", 0.8039, 0.3116, 0.6875], ["O", 0.1076, 0.6872, 0.3892], ["Ga", 0.8311, 0.4093, 0.8074], ["O", 0.1783, 0.2644, 0.4304], ["O", 0.4059, 0.1913, 0.253], ["Ga", 0.7599, 0.1333, 0.1732], ["O", 0.9241, 0.8725, 0.0744], ["O", 0.1935, 0.784, 0.1949], ["O", 0.6385, 0.738, 0.9323], ["O", 0.1891, 0.9416, 0.4136], ["Ga", 0.3703, 0.4007, 0.9735], ["Ca", 0.5844, 0.0535, 0.9251], ["Ga", 0.1932, 0.4255, 0.1405], ["O", 0.7331, 0.8237, 0.2738], ["Ga", 0.1204, 0.4162, 0.8969], ["Ga", 0.0206, 0.275, 0.4247], ["Ca", 0.9759, 0.1935, 0.6888], ["Ca", 0.4871, 0.6625, 0.5568], ["O", 0.3528, 0.0421, 0.6108], ["Ca", 0.9067, 0.4155, 0.103], ["Ca", 0.5805, 0.2587, 0.5941], ["Ga", 0.2269, 0.4067, 0.393], ["O", 0.6789, 0.8042, 0.6687], ["O", 0.7861, 0.4856, 0.3197], ["O", 0.84, 0.9583, 0.5619], ["O", 0.6284, 0.5511, 0.0792], ["Ca", 0.3408, 0.1803, 0.0763], ["O", 0.2733, 0.8056, 0.7367], ["O", 0.3545, 0.7938, 0.9645], ["Ca", 0.0841, 0.8206, 0.7479], ["Ca", 0.2872, 0.6355, 0.2891], ["O", 0.998, 0.3551, 0.8187], ["O", 0.8498, 0.6084, 0.9864], ["O", 0.3299, 0.4913, 0.0989], ["O", 0.1982, 0.4801, 0.7788], ["Ca", 0.2929, 0.3529, 0.6556], ["Ca", 0.3539, 0.8757, 0.145], ["O", 0.428, 0.963, 0.3064], ["Ca", 0.9787, 0.5435, 0.352], ["Ca", 0.0559, 0.7071, 0.0874], ["O", 0.0959, 0.0574, 0.157], ["O", 0.716, 0.993, 0.8118], ["O", 0.6472, 0.0985, 0.2729], ["O", 0.7283, 0.2835, 0.4552], ["Ga", 0.1748, 0.6361, 0.5205], ["O", 0.5053, 0.6557, 0.7429], ["Ga", 0.5265, 0.5035, 0.7774], ["O", 0.2683, 0.0287, 0.859], ["Ca", 0.7778, 0.0884, 0.4316], ["Ca", 0.6309, 0.3583, 0.0522], ["O", 0.3705, 0.4458, 0.3469], ["Ga", 0.587, 0.7814, 0.789], ["Ga", 0.4512, 0.3105, 0.3433], ["O", 0.8545, 0.6818, 0.4468], ["O", 0.0863, 0.6871, 0.8997], ["Ca", 0.0463, 0.4856, 0.6655], ["O", 0.0838, 0.4794, 0.0393], ["Ca", 0.2887, 0.8604, 0.5523], ["Ca", 0.8364, 0.6984, 0.637], ["O", 0.9884, 0.2452, 0.0458], ["Ca", 0.7757, 0.7483, 0.1092], ["O", 0.4469, 0.7158, 0.2082], ["Ca", 0.4669, 0.6583, 0.0271], ["O", 0.472, 0.2866, 0.993], ["O", 0.2391, 0.3181, 0.9429], ["O", 0.6714, 0.4861, 0.8378], ["O", 0.174, 0.2102, 0.7202], ["Ga", 0.0584, 0.2069, 0.1813], ["O", 0.1533, 0.4887, 0.2785], ["O", 0.7372, 0.5167, 0.5655], ["Ga", 0.939, 0.6562, 0.8652], ["O", 0.9858, 0.3077, 0.2772], ["O", 0.8895, 0.5495, 0.7607], ["O", 0.9002, 0.79, 0.7975], ["O", 0.1928, 0.4786, 0.529], ["Ga", 0.1318, 0.8291, 0.3277], ["O", 0.4706, 0.0322, 0.0782], ["O", 0.5926, 0.6401, 0.4026], ["Ca", 0.2703, 0.6439, 0.8372], ["O", 0.4789, 0.8509, 0.5339], ["O", 0.9478, 0.1093, 0.8577], ["Ca", 0.314, 0.1019, 0.4096], ["O", 0.1983, 0.2739, 0.165], ["Ga", 0.4926, 0.9702, 0.6274], ["O", 0.4357, 0.2465, 0.4809], ["Ga", 0.8696, 0.1997, 0.9558], ["O", 0.6169, 0.0586, 0.6013], ["Ga", 0.6992, 0.5915, 0.9461], ["Ga", 0.9691, 0.9714, 0.1837], ["O", 0.5743, 0.3656, 0.2673], ["O", 0.8777, 0.0767, 0.2511]]}, "structure_after_r2scan": {"lattice_angstrom": [[11.876, 0.075, 0.324], [0.075, 11.6, -0.25], [0.324, -0.25, 12.064]], "sites_fractional": [["O", 0.7942, 0.3462, 0.9438], ["Ca", 0.0196, 0.9719, 0.5086], ["Ga", 0.3415, 0.8882, 0.8493], ["O", 0.4913, 0.9215, 0.7926], ["Ca", 0.8496, 0.9505, 0.9107], ["O", 0.0658, 0.6852, 0.6266], ["Ga", 0.2312, 0.0759, 0.7155], ["Ga", 0.8117, 0.3826, 0.5557], ["Ga", 0.7263, 0.3467, 0.3172], ["Ga", 0.5066, 0.069, 0.2286], ["O", 0.9204, 0.6561, 0.2086], ["Ca", 0.5533, 0.828, 0.3582], ["O", 0.4827, 0.4029, 0.6681], ["Ga", 0.8714, 0.7666, 0.3213], ["O", 0.9815, 0.8846, 0.3136], ["O", 0.3086, 0.6899, 0.4756], ["Ca", 0.5479, 0.5525, 0.2562], ["Ca", 0.1198, 0.1479, 0.9529], ["O", 0.7497, 0.1121, 0.0223], ["Ga", 0.7288, 0.591, 0.4386], ["O", 0.1192, 0.9841, 0.6586], ["O", 0.4288, 0.5114, 0.8911], ["O", 0.9591, 0.1523, 0.5025], ["O", 0.9612, 0.4065, 0.5104], ["O", 0.7711, 0.2963, 0.175], ["Ga", 0.7286, 0.963, 0.6677], ["O", 0.8112, 0.309, 0.6874], ["O", 0.1004, 0.6868, 0.3858], ["Ga", 0.8324, 0.4119, 0.8061], ["O", 0.1797, 0.2616, 0.422], ["O", 0.4045, 0.1943, 0.2555], ["Ga", 0.7609, 0.1364, 0.1731], ["O", 0.919, 0.8665, 0.0711], ["O", 0.1966, 0.7783, 0.1907], ["O", 0.6316, 0.7369, 0.9311], ["O", 0.1901, 0.9392, 0.4127], ["Ga", 0.3762, 0.3862, 0.9607], ["Ca", 0.5753, 0.0759, 0.9231], ["Ga", 0.1897, 0.4179, 0.1289], ["O", 0.7362, 0.8242, 0.2828], ["Ga", 0.127, 0.4092, 0.887], ["Ga", 0.0217, 0.2715, 0.4321], ["Ca", 0.9851, 0.1895, 0.6994], ["Ca", 0.4699, 0.6546, 0.5591], ["O", 0.3575, 0.0479, 0.6189], ["Ca", 0.8979, 0.4397, 0.0933], ["Ca", 0.5776, 0.2532, 0.5841], ["Ga", 0.2236, 0.4064, 0.3837], ["O", 0.6834, 0.8084, 0.6779], ["O", 0.7808, 0.4927, 0.3207], ["O", 0.8402, 0.9509, 0.5601], ["O", 0.631, 0.5474, 0.0767], ["Ca", 0.3435, 0.179, 0.0846], ["O", 0.2783, 0.8024, 0.7374], ["O", 0.3535, 0.7909, 0.9642], ["Ca", 0.0881, 0.8269, 0.7586], ["Ca", 0.2894, 0.6296, 0.2841], ["O", 0.9967, 0.3612, 0.8195], ["O", 0.8468, 0.6082, 0.9818], ["O", 0.334, 0.4739, 0.0939], ["O", 0.2046, 0.4771, 0.7712], ["Ca", 0.2994, 0.3506, 0.6351], ["Ca", 0.3594, 0.8727, 0.1491], ["O", 0.4292, 0.9641, 0.3095], ["Ca", 0.976, 0.5326, 0.3499], ["Ca", 0.0621, 0.6993, 0.0815], ["O", 0.0886, 0.0559, 0.1345], ["O", 0.718, 0.0188, 0.8096], ["O", 0.6485, 0.0968, 0.2734], ["O", 0.734, 0.2821, 0.4556], ["Ga", 0.1666, 0.6424, 0.5133], ["O", 0.4997, 0.6571, 0.7421], ["Ga", 0.5332, 0.5034, 0.7694], ["O", 0.2603, 0.0281, 0.8625], ["Ca", 0.789, 0.0799, 0.4288], ["Ca", 0.6298, 0.349, 0.0603], ["O", 0.3695, 0.4512, 0.345], ["Ga", 0.584, 0.7803, 0.7921], ["Ga", 0.4514, 0.3145, 0.3471], ["O", 0.8551, 0.6841, 0.447], ["O", 0.0862, 0.6856, 0.8944], ["Ca", 0.0518, 0.4876, 0.6664], ["O", 0.0884, 0.4825, 0.033], ["Ca", 0.2853, 0.8672, 0.5564], ["Ca", 0.8476, 0.7068, 0.6373], ["O", 0.9758, 0.2548, 0.0541], ["Ca", 0.7747, 0.7454, 0.1151], ["O", 0.4507, 0.7117, 0.209], ["Ca", 0.4632, 0.6482, 0.0288], ["O", 0.48, 0.2684, 0.9799], ["O", 0.2418, 0.3101, 0.9359], ["O", 0.6736, 0.4877, 0.8285], ["O", 0.1768, 0.2207, 0.7099], ["Ga", 0.0367, 0.2066, 0.1847], ["O", 0.154, 0.4826, 0.2714], ["O", 0.7339, 0.5204, 0.5707], ["Ga", 0.9387, 0.6607, 0.8631], ["O", 0.978, 0.3086, 0.2939], ["O", 0.889, 0.5543, 0.7571], ["O", 0.9014, 0.7976, 0.8026], ["O", 0.1896, 0.4824, 0.5213], ["Ga", 0.1315, 0.8276, 0.3242], ["O", 0.4735, 0.029, 0.0824], ["O", 0.5897, 0.6426, 0.4119], ["Ca", 0.2786, 0.6401, 0.8345], ["O", 0.4777, 0.8466, 0.5396], ["O", 0.9555, 0.1067, 0.8682], ["Ca", 0.3123, 0.1026, 0.4146], ["O", 0.1819, 0.2627, 0.1496], ["Ga", 0.4929, 0.9682, 0.6351], ["O", 0.4281, 0.2532, 0.4824], ["Ga", 0.8673, 0.2066, 0.959], ["O", 0.6163, 0.057, 0.6015], ["Ga", 0.6979, 0.5906, 0.9421], ["Ga", 0.9694, 0.9651, 0.1778], ["O", 0.5794, 0.3636, 0.2749], ["O", 0.8833, 0.0861, 0.2432]]}, "run_times": ["r²SCAN and HSE06 on the channel's crystal in our DFT code (8 atoms): 26 s on 16 vCPUs (Intel Xeon).", "melt, quench and vibrations of the glass with PET-MAD, 6 runs (117 atoms): 2,626 to 3,286 s each on 4 vCPUs (AMD EPYC).", "r²SCAN relaxation of the glass in our DFT code, 6 runs (117 atoms): 103 to 549 s each on 16 vCPUs (AMD EPYC, Intel Xeon).", "levels of the glass in our DFT code, once with HSE06 and twice with dielectric-dependent PBE0, 6 runs (117 atoms): 407 to 944 s each on 16 vCPUs (AMD EPYC, Intel Xeon).", "melt and quench of the insulator on the channel with PET-MAD, 10 runs (230 atoms): 613 to 1,290 s each on 16 vCPUs (AMD EPYC, Intel Xeon).", "r²SCAN relaxation of the stack in our DFT code, 10 runs (230 atoms): 134 to 285 s each on 16 vCPUs (AMD EPYC, Intel Xeon)."]}